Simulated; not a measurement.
{"formula": "LiGdPtSn", "space_group": "F-43m", "property": "refractive index and optical absorption", "method": {"name": "r²SCAN by independent particles, moved to HSE06's gap, without excitons, local fields, phonons or spin–orbit coupling", "program": "dft", "known_error": "We have no test on magnets, and in our tests on 54 other crystals with direct gaps over 1.2 eV, it missed the refractive index measured below the gap by 3% on average."}, "notes": ["The onsets share the error of HSE06's gap. In our tests on nine compounds of Pd, Pt or Ir without moments, none an oxide, fluoride or chloride, HSE06 missed the measured gap by 0.3 eV on average, either way.", "The remaining notes are on the crystal's structure and ground state.", "In an intermetallic compound, boride, carbide or silicide of a transition metal, the gap in r²SCAN can be too wide as well as too narrow.", "r²SCAN can choose the wrong magnetic order, or give one to a crystal that really has none."], "caution": "Some of these results are doubtful; see the notes after them.", "values": {"refractive_index_at_long_wavelengths": 4.26, "electronic_permittivity": 18.2, "refractive_index_at_589_nm": 5.17, "abbe_number": null, "onset_of_direct_absorption_at_1_per_μm_eV": 1.47, "onset_above_band_gap_eV": 0.5, "onset_of_direct_absorption_at_10_per_μm_eV": 1.52, "direct_absorption_at_589_nm_per_μm": 42, "efficiency_of_an_ideal_solar_cell_0.5_μm_thick_by_direct_absorption_percent": 18.4}, "structure": {"cell": {"a": 6.743}, "sites": [["Li", "4a", 0, 0, 0], ["Gd", "4c", 0.25, 0.25, 0.25], ["Pt", "4b", 0.5, 0.5, 0.5], ["Sn", "4d", 0.75, 0.75, 0.75]], "relaxed_in": "r²SCAN", "starting_structure": "a calculated one from the Open Quantum Materials Database"}, "ground_state": {"method": "r²SCAN", "program": "dft", "energy_above_hull_meV_per_atom": 0, "magnetic_order": "antiferromagnetic"}, "notes_on_the_results": {"notes": ["Every transition is moved up by 0.22 eV, which makes the least direct gap 1.47 eV, as in HSE06. The band gap in HSE06 is 0.97 eV, and without phonons nothing is absorbed between the two.", "The transition across r²SCAN's least direct gap is weak: its Kane energy 2|p|²/m is 0.03 eV, as a mean over polarisations. The first transition at that point whose mean Kane energy is 1 eV or more lies 0.84 eV higher. But absorption is strong just above that gap, so the transition across the least direct gap doesn't describe the edge.", "The polarisations' onsets lie close together: their spread, from where one reaches 1 per μm to where all do, is 0.02 eV.", "Up to 8 eV, the mean ε₂, smoothed by 0.1 eV, has peaks of 31 at 2.4 eV and 16 at 4.5 eV.", "Light of 589 nm lies above the direct gap, so the index there is the real part of a complex one, which we haven't tested and which can change fast with the wavelength. The mean index doesn't rise from 656 nm to 486, where it is 5.23 and 3.91, so it has no Abbe number.", "Sunlight (AM1.5G) offers 49.9 mA/cm² above the band gap of 0.97 eV, of which a film 500 nm thick on a mirror, with no reflection at its front, absorbs 29.9 by direct transitions. With only the radiative loss of a perfect absorber with that gap, a film's efficiency would be 18.4%. With so indirect a gap a real film also absorbs with a phonon's help, as silicon does, and could be far more efficient.", "In a magnet one shift for all transitions is crude, and those within an ion's own shell, which colour many such crystals, are missing. Its magnetic order, with its orbitals, has less symmetry than the given structure, and so adds to any difference between polarisations. Domains, or warmth, would average that part out. If p, d or f levels of Pt form a band edge, spin–orbit coupling mixes them, which can brighten a weak or forbidden transition, though not one that parity forbids. r²SCAN misplaces the f levels of Gd, so the transitions from or to them are unreliable.", "The order of its spins splits polarisations that the given structure makes alike, so the spread of the onsets is unsure, and the birefringence may owe something to that order."]}, "run_times": {"this_property": ["HSE06 single point with band energies (8 atoms, 49 k-points, bands at 8 k-points, spin-polarised): 56 s on 16 vCPUs (Intel Xeon).", "PBEsol+U single point (8 atoms, 25 k-points, spin-polarised): 7 s on 4 vCPUs (Intel Xeon).", "HSE06 single point (8 atoms, 49 k-points, spin-polarised): 29 s on 16 vCPUs (Intel Xeon).", "r²SCAN single point with independent-particle optics (8 atoms, 256 k-points, 118 bands, k·p interpolation between the k-points, spin-polarised): 2.9 min on 4 vCPUs (Intel Xeon).", "r²SCAN single point with independent-particle optics (8 atoms, 256 k-points, 1 k-point for the optics, 46 empty bands, spin-polarised): 89 s on 4 vCPUs (Intel Xeon).", "Together these used 41 vCPU-minutes."]}}